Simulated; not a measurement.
{"formula": "Ag2ZnGeS4", "space_group": "I-4", "property": "electronic permittivity and Born charges", "method": {"name": "HSE06 perturbation theory, with the ions held, on the structure from r²SCAN", "program": "dft", "known_error": "In our tests of HSE06 on 19 crystals without moments, the electronic permittivity was typically 2% from the measured one, and at worst 35% too low."}, "notes": ["The indices and the reflectance, at normal incidence, hold well below the gap and above the vibrations, and the polarisability is by Clausius and Mossotti's relation. A single permittivity is a mean over directions, and the single index and the reflectance follow from the mean electronic permittivity. The principal indices are listed lowest first, and the birefringence is their spread.", "Tensors have x along a and y in the plane of a and b, and a Born tensor is that of the atom at its site's listed position, with a row for each direction of the field. An element's sites are numbered in the structure's order.", "The structure's stability wasn't tested in HSE06.", "The remaining notes are on the crystal's structure and ground state.", "r²SCAN puts Cu's and Ag's filled d levels too high, so such a compound's gap is typically 0.6 to 1.1 eV too narrow, and can close."], "caution": "Some of these results are doubtful; see the notes after them.", "values": {"electronic_permittivity": 5.87, "refractive_index": 2.42, "principal_refractive_indices": [2.39, 2.44, 2.44], "birefringence": 0.051, "reflectance_below_the_gap": 0.173, "electronic_polarisability_Å3_per_formula_unit": 25.4, "electronic_permittivity_tensor": [[5.95, 0, 0], [0, 5.95, 0], [0, 0, 5.71]], "born_charges_e": [{"site": "Ag1", "mean": 1.05, "tensor": [[1.07, -0.05, 0], [0.05, 1.07, 0], [0, 0, 1.02]]}, {"site": "Ag2", "mean": 1.12, "tensor": [[1.28, 0.05, 0], [-0.05, 1.28, 0], [0, 0, 0.79]]}, {"site": "Zn", "mean": 2.15, "tensor": [[2.08, -0.28, 0], [0.28, 2.08, 0], [0, 0, 2.29]]}, {"site": "Ge", "mean": 2.99, "tensor": [[2.98, 0.04, 0], [-0.04, 2.98, 0], [0, 0, 3.01]]}, {"site": "S", "mean": -1.83, "tensor": [[-1.67, 0.28, 0.18], [0.15, -2.03, -0.67], [0.14, -0.61, -1.78]]}]}, "structure": {"cell": {"a": 5.744, "c": 10.411}, "sites": [["Ag", "2a", 0, 0, 0], ["Ag", "2c", 0, 0.5, 0.25], ["Zn", "2b", 0, 0, 0.5], ["Ge", "2d", 0, 0.5, 0.75], ["S", "8g", 0.2101, 0.2598, 0.6275]], "relaxed_in": "r²SCAN", "starting_structure": "a calculated one from the Materials Project"}, "ground_state": {"method": "r²SCAN", "program": "dft", "energy_above_hull_meV_per_atom": 0, "magnetic_order": "none"}, "notes_on_the_results": {"notes": ["The field's k-mesh was a little too coarse. So the response is corrected by two thirds of the change that r²SCAN shows from that mesh to a converged one, since HSE06's electronic permittivity changed by about that share in our tests. Uncorrected, its mean is 5.76.", "Where the gap without exact exchange is narrow or closed, as it is here, HSE06's electronic permittivity can be far off."]}, "run_times": {"this_property": ["HSE06 single point (8 atoms, 4×4×4 k-mesh): 33 s on 16 vCPUs (Intel Xeon).", "HSE06 DFPT permittivity and Born charges with their ground state (8 atoms, 4×4×4 k-mesh): 9.6 min on 16 vCPUs (AMD EPYC).", "r²SCAN DFPT permittivity and Born charges with their ground state (8 atoms, 4×4×4 k-mesh): 65 s on 4 vCPUs (AMD EPYC).", "r²SCAN DFPT permittivity and Born charges with their ground state (8 atoms, 128 k-points, 128-point k-mesh for the field's response in a reduced basis): 2.7 min on 16 vCPUs (AMD EPYC).", "Together these used 3.5 vCPU-hours."]}}